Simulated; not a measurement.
{"formula": "Fe2MoAl", "space_group": "P4/mmm", "property": "orbital make-up of the electronic states", "method": {"name": "r²SCAN, with Löwdin's projections of the states", "program": "our DFT code", "known_error": "In our tests on 61 crystals, our DFT code and VASP agreed within 0.05 eV on a centre and 1 point on a share nine times in ten, but another choice of orbitals often changes a share by 10 to 60% of itself, and typically moves a centre by 0.1 eV, or by 0.3 for an early metal's d and 0.7 for a metal's p."}, "notes": ["Our DFT code projects the states on free atoms' orbitals, made orthogonal by Löwdin's method, and our own script averages over energy, so counts and shares are approximate.", "A shell's centre is the mean energy of the middle 80% of its filled states, over all its element's atoms, and its marks are the means around their 10% and 90% points. Its count includes its share of the bonds, so a formally empty shell has one too.", "Energies are from the Fermi level, and states are counted down to −12 eV, or −17 for Mo 4d and Al 3p. A shell may have gaps between its marks, so its centre is a mean and needn't be a level. Weight in a distant band can pull a mark far out, and the centre too.", "Densities of states are of both spins, and are converged to about 5%, except beside narrow peaks and in dips. Those at the Fermi level are averaged over about 0.1 eV, so beside a steep edge they take in its tail.", "The rest of the states lies in shells that aren't named, such as most elements' outer s, or in no orbital, as between the atoms. Most metals' empty p shells aren't projected on, so their neighbours' counts and shares take in part of that weight.", "The remaining notes are on the crystal's structure and ground state.", "r²SCAN puts the magnetic metals Cr, Fe and Co too low in energy beside many of their compounds, so one that has been made can seem unstable, most of all where that element is among its competing phases.", "r²SCAN can give a metal moments that are too large, or that the real one lacks, and can choose the wrong order."], "caution": "The crystal's structure or ground state is in some doubt; see the notes after the results.", "values": {"filled_shells": {"Fe 3d": {"electrons_per_atom": 6.8, "centre_eV": -2.56, "lower_mark_eV": -4.4, "upper_mark_eV": -0.7}, "Mo 4d": {"electrons_per_atom": 5.4, "centre_eV": -2.67, "lower_mark_eV": -4.8, "upper_mark_eV": -0.7}, "Al 3p": {"electrons_per_atom": 2.5, "centre_eV": -3.69, "lower_mark_eV": -7.1, "upper_mark_eV": -1.0}}, "states_at_the_fermi_level_per_eV_per_atom": 0.67, "mean_states_per_eV_per_atom_in_ranges_from_the_fermi_level": {"−1.5 to 0 eV": 0.97, "−0.3 to 0 eV": 0.71, "0 to 0.3 eV": 0.6, "0 to 1.5 eV": 0.63}, "shares_at_the_fermi_level_percent": {"Fe 3d": 56, "Mo 4d": 28, "Al 3p": 6, "the rest": 10}, "states_at_the_fermi_level_per_eV_per_atom_of_its_element": {"Fe 3d": 0.76, "Mo 4d": 0.76, "Al 3p": 0.15}}, "structure": {"cell": {"a": 3.017, "c": 5.802}, "sites": [["Fe", "2g", 0, 0, 0.2519], ["Mo", "1c", 0.5, 0.5, 0], ["Al", "1d", 0.5, 0.5, 0.5]], "relaxed_in": "r²SCAN", "starting_structure": "a calculated one from the Alexandria database"}, "ground_state": {"method": "r²SCAN", "program": "our DFT code", "energy_above_hull_meV_per_atom": 174, "magnetic_order": "antiferromagnetic"}, "notes_on_the_results": {"notes": ["Within 1.5 eV of the Fermi level the density of states, per eV and atom and averaged over about 0.1 eV, is highest (1.28) at −1.05 eV. Within 1.5 eV of the Fermi level it is lowest (0.50) at +0.45 eV.", "The remaining notes are on the crystal's structure and ground state.", "Another structure of this formula, one from the Materials Project in space group Fm-3m, lies 75 meV per atom below the crystal.", "In its magnetic order, a distortion strains the crystal by up to 1.5%, which is averaged out in the structure that is given."]}, "run_times": {"this_property": ["Our DFT code, r²SCAN single point with density of states (16 atoms, 294 k-points, 12×12×12 k-mesh for the density of states, spin-polarised): 77 s on 16 vCPUs (AMD EPYC)."]}}